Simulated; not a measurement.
{"film": "amorphous In–Ga–Zn oxide (In:Ga:Zn = 3:2:1)", "defect": "an oxygen vacancy", "method": "Plane-wave PAW DFT in VASP 6.6.1, with the potentials In_d, Ga_d_GW, Zn, O and H, at 450 eV, in a periodic amorphous cell of about 72 metal atoms, made self-consistent at the one k-point (¼, ¼, ¼). Each run begins with a rough one in PBEsol, which in a charged cell gives a BRMIX warning, as it starts from neutral atoms. Every run is a single point at a structure that r²SCAN relaxed in our DFT code, in a cell that a learned potential had quenched. A defect's structure is a minimum from a search about one site. It needn't be the lowest there, nor its charge the stable one. The cell has one defect for about 100 O, and a uniform background cancels any charge. Its O are matched to the perfect film's by the least movement, which also names any vacant site, and a distance from the defect is from the nearest of that site and its H. The O K edge is the absorption of X-rays by one O's 1s electron, in the dipole approximation, as the mean of three polarisations. The cell is made self-consistent, without spin, with a whole 1s electron or half of one taken from that O and from the cell, in the meta-GGA r²SCAN or LAK. With that density held, the empty levels are found at four special k-points. A line's energy is its level, plus the cost in total energy of the whole hole in the same functional, plus one constant for each method, which puts crystalline ZnO's highest peak at 537.6 eV, the median of seven published spectra, which span 1.1 eV. Lines are Gaussians, 1 eV wide at half height, and there are no vibrations or excitations of a second electron. Everything is for 528 to 548 eV. The edge is where the cross-section first reaches 0.25 Mb, the mean energy is weighted by it, and a peak is a maximum that stands out by 3% of the highest. An initial-state shift is the depth of r²SCAN's 1s level with no hole, less the mean in the perfect cell. For that, the levels of the half of the atoms that lie furthest from the defect are aligned with the perfect cell's. The O is the hydroxyl's, or at a vacancy the one within 4 Å whose level the vacancy changes most, up or down. It's compared with the O at the same site of the perfect film. A film's spectrum would be the mean over all its O. In, Ga and Zn count as bonded to O within 2.65, 2.35 and 2.5 Å, and to H within 2.45, 2.2 and 2.25, and H to O within 1.3.", "film's_making": "The film is modelled by 8 cubic, periodic and stoichiometric cells of 174 atoms, with no surface and no hydrogen of their own. A learned potential cooled each from a melt, at 10 K/ps from 1,900 to 700 K, at no pressure. r²SCAN relaxed the cells to zero pressure, though a cube keeps a shear stress of about 1 GPa, and aged them: it put a vacancy (neutral, and +2) or a proton at each O, or a hydride beside each metal atom, relaxed, undid that and relaxed again, and kept any form that was over 0.04 eV lower with no O–O or metal–metal bond. A wider search can still find lower ones. A sputtered or ALD film isn't made so, and its structure may differ.", "known_errors": "At three sites in r²SCAN with a whole hole, a 3×3×3 mesh in place of the four k-points changed the cross-section by 1% on average, and moved the edge and peaks by at most 0.1 eV, though a faint peak can come or go. No larger cell was tried, and no second code has repeated a spectrum.", "lab_check": "Six measured peaks of crystalline β-Ga₂O₃, In₂O₃ and Mg(OH)₂ were compared with our nearest ones. On the scale that we had fixed beforehand, from the highest peaks of ZnO and MgO, r²SCAN's with a whole hole were 1.0 eV off on average, or 30% of the peaks' spacing, which misses our bar of 15%. That matched different peaks of MgO, so after seeing the spectra we set the scale here on ZnO alone. On it the miss is 0.5 eV (15%) with a whole hole in either functional, which is no fresh test. Half a hole does as well on the oxides, but gives no separate first peak in the hydroxide. The heights weren't checked, and we found no measured spectrum of a film like these or of a defect.", "series": "O K edges: oxygen vacancies in amorphous In–Ga–Zn oxide (In:Ga:Zn = 3:2:1)", "cell": {"name": "cell 2, site 170", "atoms_with_no_defect": "In36 Ga24 Zn12 O102", "side_Å": 13.08, "film's_density_g/cm³": 6.15}, "charge": "0", "metals_about_the_vacant_site_in_the_perfect_film": "In2Ga", "atoms_within_4_Å_of_the_defect_or_described_below,_by_their_numbers_in_this_cell,_xyz_in_Å": "the vacant site: 0.00 0.00 0.00; In 28: 1.47 0.81 0.50; In 25: -1.87 0.60 1.10; O 81: -1.96 -1.38 0.46; Ga 54: 0.25 -1.68 -1.98; O 97: -1.22 2.40 0.18; O 160: 1.70 -0.61 -2.21; O 146: 0.28 -2.86 -0.56; Ga 51: -0.85 -2.76 0.92; O 164: -0.81 0.34 3.01; O 130: 3.11 -0.81 0.08; O 85: -1.41 -1.32 -2.63; O 77: 2.07 -0.11 2.56; Ga 39: -1.91 2.23 -1.54; O 76: -3.02 0.74 -1.16; O 105: -0.39 2.07 -2.61; Ga 49: 0.57 -0.96 3.22; O 168: 1.53 2.86 1.41; O 144: 0.26 -2.62 2.44; O 80: 3.08 1.89 -0.54; In 11: -3.17 -1.38 -1.49; In 34: 1.09 0.90 -3.51", "about_this_form": ["In r²SCAN this form's highest filled level lies over the conduction edge or within 0.3 eV of it, so in a larger cell the band may take its electrons."], "O": "atom 168", "is": "the most changed O within 4 Å", "neighbours_(and_how_many_O_each_metal_has)": "In at 2.04 Å (5 O), In at 2.07 Å (4 O), In at 2.25 Å (4 O)", "from_the_defect_Å": 3.54, "in_the_perfect_film": "In at 2.07 Å (5 O), In at 2.10 Å (4 O), In at 2.13 Å (5 O)", "moved_from_there_Å": 0.06, "initial-state_shift_in_r²SCAN_eV": -0.24, "of_which_the_change_from_the_perfect_film_eV": -0.36, "absorption_in_the_perfect_film": {"cross-section_in_Mb_at_every_0.5_eV_from_528_eV": {"r²SCAN, whole hole": "0.00 0.00 0.00 0.00 0.01 0.03 0.09 0.25 0.66 1.16 1.26 0.93 0.60 0.52 0.54 0.50 0.51 0.62 0.74 0.79 0.75 0.64 0.56 0.53 0.47 0.44 0.41 0.36 0.33 0.31 0.30 0.29 0.29 0.34 0.39 0.37 0.35 0.38 0.40 0.41 0.40", "r²SCAN, half a hole": "0.00 0.00 0.00 0.00 0.02 0.06 0.12 0.28 0.60 1.03 1.29 1.13 0.81 0.68 0.61 0.57 0.64 0.77 0.89 0.93 0.88 0.81 0.76 0.68 0.61 0.56 0.50 0.44 0.41 0.37 0.33 0.32 0.37 0.42 0.41 0.40 0.41 0.43 0.44 0.43 0.41", "LAK, whole hole": "0.00 0.00 0.00 0.00 0.01 0.03 0.10 0.28 0.73 1.18 1.22 0.89 0.60 0.54 0.53 0.48 0.50 0.60 0.70 0.74 0.72 0.60 0.53 0.52 0.46 0.42 0.39 0.35 0.32 0.29 0.29 0.28 0.30 0.35 0.38 0.36 0.34 0.37 0.40 0.41 0.39"}, "peaks_in_eV_(and_Mb)": {"r²SCAN, whole hole": "532.8 (1.29), 537.5 (0.79)", "r²SCAN, half a hole": "533.0 (1.29), 537.4 (0.93)", "LAK, whole hole": "532.8 (1.26), 537.6 (0.74), 545.0 (0.38)"}, "edge_eV": {"r²SCAN, whole hole": 531.5, "r²SCAN, half a hole": 531.44, "LAK, whole hole": 531.44}, "mean_energy_eV": {"r²SCAN, whole hole": 538.2, "r²SCAN, half a hole": 538.29, "LAK, whole hole": 538.15}}, "absorption_with_the_defect": {"cross-section_in_Mb_at_every_0.5_eV_from_528_eV": {"r²SCAN, whole hole": "0.00 0.00 0.00 0.01 0.10 0.25 0.40 0.61 0.74 0.68 0.62 0.60 0.59 0.56 0.55 0.65 0.73 0.79 0.81 0.73 0.66 0.62 0.54 0.49 0.49 0.43 0.36 0.33 0.30 0.28 0.29 0.34 0.38 0.38 0.35 0.37 0.39 0.42 0.42 0.38 0.35", "r²SCAN, half a hole": "0.00 0.00 0.01 0.08 0.19 0.27 0.41 0.60 0.72 0.81 0.80 0.71 0.62 0.58 0.67 0.79 0.87 0.93 0.90 0.87 0.87 0.79 0.69 0.66 0.61 0.51 0.45 0.40 0.35 0.32 0.36 0.43 0.43 0.40 0.40 0.42 0.45 0.47 0.43 0.39 0.39", "LAK, whole hole": "0.00 0.00 0.00 0.02 0.13 0.28 0.42 0.63 0.72 0.64 0.60 0.60 0.59 0.54 0.54 0.64 0.70 0.76 0.77 0.69 0.62 0.59 0.53 0.48 0.47 0.42 0.35 0.32 0.29 0.27 0.28 0.34 0.39 0.37 0.34 0.35 0.39 0.42 0.42 0.37 0.34"}, "peaks_in_eV_(and_Mb)": {"r²SCAN, whole hole": "532.0 (0.74), 536.8 (0.81), 544.2 (0.39), 546.8 (0.43)", "r²SCAN, half a hole": "532.7 (0.82), 536.5 (0.93), 543.8 (0.44), 546.4 (0.47)", "LAK, whole hole": "531.9 (0.72), 536.8 (0.78), 544.1 (0.39), 546.7 (0.42)"}, "edge_eV": {"r²SCAN, whole hole": 530.49, "r²SCAN, half a hole": 530.38, "LAK, whole hole": 530.4}, "mean_energy_eV": {"r²SCAN, whole hole": 538.16, "r²SCAN, half a hole": 538.13, "LAK, whole hole": 538.11}}, "change_from_the_perfect_film_eV": {"edge": {"r²SCAN, whole hole": -1.02, "r²SCAN, half a hole": -1.06, "LAK, whole hole": -1.05}, "mean energy": {"r²SCAN, whole hole": -0.05, "r²SCAN, half a hole": -0.16, "LAK, whole hole": -0.04}}, "run_times": ["r²SCAN ground state, with core levels and field gradients, in VASP, 2 runs (173 to 174 atoms): 671 to 818 s each on 16 vCPUs (AMD EPYC, Intel Xeon).", "r²SCAN single point with a core hole, and its absorption at that density, in VASP, 2 runs (173 to 174 atoms): 1,991 to 2,273 s each on 16 vCPUs (AMD EPYC, Intel Xeon).", "r²SCAN single point with half a core hole, and its absorption at that density, in VASP, 2 runs (173 to 174 atoms): 2,397 to 3,414 s each on 16 vCPUs (AMD EPYC).", "LAK single point with a core hole, and its absorption at that density, in VASP, 2 runs (173 to 174 atoms): 2,455 to 2,742 s each on 16 vCPUs (AMD EPYC, Intel Xeon).", "LAK ground state, with core levels and field gradients, in VASP, 2 runs (173 to 174 atoms): 508 to 831 s each on 16 vCPUs (AMD EPYC)."]}